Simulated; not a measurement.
{"formula": "ThTcAl", "space_group": "Pnma", "property": "orbital make-up of the electronic states", "method": {"name": "r²SCAN, with Löwdin's projections of the states", "program": "our DFT code", "known_error": "In our tests on 61 crystals, our DFT code and VASP agreed within 0.05 eV on a centre and 1 point on a share nine times in ten, but another choice of orbitals often changes a share by 10 to 60% of itself, and typically moves a centre by 0.1 eV, or by 0.3 for an early metal's d and 0.7 for a metal's p."}, "notes": ["Our DFT code projects the states on free atoms' orbitals, made orthogonal by Löwdin's method, and our own script averages over energy, so counts and shares are approximate.", "A shell's centre is the mean energy of the middle 80% of its filled states, over all its element's atoms, and its marks are the means around their 10% and 90% points. Its count includes its share of the bonds, so a formally empty shell has one too.", "Energies are from the Fermi level, and states are counted down to −12 eV, or −17 for Th 6d and Al 3p. A shell may have gaps between its marks, so its centre is a mean and needn't be a level. Weight in a distant band can pull a mark far out, and the centre too.", "Densities of states are of both spins, and are converged to about 5%, except beside narrow peaks and in dips. Those at the Fermi level are averaged over about 0.1 eV, so beside a steep edge they take in its tail.", "The rest of the states lies in shells that aren't named, such as most elements' outer s, or in no orbital, as between the atoms. Most metals' empty p shells aren't projected on, so their neighbours' counts and shares take in part of that weight.", "The d shell of Th is wide enough to take in part of the neighbours' states, so its weight in the filled states and at the Fermi level can be too high.", "The f shell of Th is empty in the free atom, so its count is mixed in from other states, and its weight in the filled states and at the Fermi level depends much on the projection.", "These states are calculated without spin–orbit coupling, which would split Th 5f and Th 6d."], "structure": {"cell": {"a": 7.398, "b": 4.823, "c": 6.99}, "sites": [["Th", "4c", 0.0379, 0.25, 0.1979], ["Tc", "4c", 0.349, 0.25, 0.9703], ["Al", "4c", 0.1916, 0.25, 0.6279]], "relaxed_in": "r²SCAN", "starting_structure": "a calculated one from the Open Quantum Materials Database"}, "values": {"filled_shells": {"Th 6d": {"electrons_per_atom": 2.9, "centre_eV": -2.38, "lower_mark_eV": -5.2, "upper_mark_eV": -0.5}, "Th 5f": {"electrons_per_atom": 0.6, "centre_eV": -1.45, "lower_mark_eV": -3.4, "upper_mark_eV": -0.3}, "Tc 4d": {"electrons_per_atom": 6.2, "centre_eV": -1.93, "lower_mark_eV": -3.7, "upper_mark_eV": -0.7}, "Al 3p": {"electrons_per_atom": 1.9, "centre_eV": -2.35, "lower_mark_eV": -3.8, "upper_mark_eV": -0.6}}, "states_at_the_fermi_level_per_eV_per_atom": 0.43, "mean_states_per_eV_per_atom_in_ranges_from_the_fermi_level": {"−1.5 to 0 eV": 0.96, "−0.3 to 0 eV": 0.6, "0 to 0.3 eV": 0.38, "0 to 1.5 eV": 0.55}, "shares_at_the_fermi_level_percent": {"Tc 4d": 33, "Th 6d": 31, "Al 3p": 17, "Th 5f": 10, "the rest": 10}, "states_at_the_fermi_level_per_eV_per_atom_of_its_element": {"Th 6d": 0.39, "Th 5f": 0.13, "Tc 4d": 0.42, "Al 3p": 0.21}}, "ground_state": {"method": "r²SCAN", "program": "our DFT code", "energy_above_hull_meV_per_atom": 0, "magnetic_order": "none"}, "notes_on_the_results": {"notes": ["Within 1.5 eV of the Fermi level the density of states, per eV and atom and averaged over about 0.1 eV, is highest (1.33) at −0.90 eV. Within 1.5 eV of the Fermi level it is lowest (0.37) at +0.10 eV."]}, "run_times": {"this_property": ["Our DFT code, r²SCAN single point with density of states (12 atoms, 200 k-points, 1,260-point k-mesh for the density of states): 24 s on 16 vCPUs (AMD EPYC)."]}}